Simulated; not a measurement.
{"formula": "Ba4CaCu2Fe4F28", "space_group": "C2", "property": "spontaneous polarisation and its reversal", "method": {"name": "r²SCAN+U (U = 2.5 eV on Fe), by the Berry phase along a path from a relaxed non-polar structure, at 0 K", "program": "The DFT code, with our own scripts for that structure, the path, the branch and the barrier", "known_error": "In our tests on 22 ferroelectric phases, the polarisation at 0 K was typically 28% from the one measured at finite temperature and usually too high, by half or more in all five with barriers under 5 meV per atom. At worst it was 6.6 times the measured one in SrBi₂Ta₂O₉ and 3.5 times in Sn₂P₂S₆, or 1.9 and 2.3 times other published values, which we took up only after seeing those misses. No measurement tests the barrier or the field."}, "notes": ["The polarisation is the change from the reference, a non-polar structure halfway to the reversed crystal, on the one branch that the Berry phase follows over 8 points of a path from there to the crystal, which are interpolated and not relaxed. It is the charge that this route carries, and one that moves other atoms, or turns whole molecules, can give another size or the opposite sign.", "The reference was relaxed with its symmetry held, and is given with its own axes, origin and order of sites.", "The shifts of the crystal's sites run from the reference to the crystal, and are measured from the mean of the F atoms.", "The ideal field comes from the path's steepest slope of the energy against the polarisation, with the whole crystal turning over at once. Real crystals switch at far lower fields, by moving the walls between domains, if they don't break down first.", "References were sought only in the cell of the crystal's magnetic order. An antipolar order that needs a larger cell wasn't tried, and could lie far lower, even below the crystal.", "The remaining notes are on the crystal's structure and ground state.", "In our tests on five chlorides and bromides, the gap in r²SCAN with a U was up to 1.5 eV too narrow. We have tested no fluoride, whose gap may be several eV too narrow.", "r²SCAN+U can choose the wrong magnetic order, or give one to a crystal that really has none."], "caution": "Some of these results are doubtful; see the notes after them.", "structure": {"cell": {"a": 13.804, "b": 5.347, "c": 14.753, "beta": 91.68}, "sites": [["Ba", "4c", 0.1942, 0, 0.3797], ["Ba", "4c", 0.1924, 0.0808, 0.8615], ["Ca", "2a", 0, 0.6115, 0], ["Cu", "4c", -0.0058, 0.5308, 0.7496], ["Fe", "4c", 0.1118, 0.0219, 0.6214], ["Fe", "4c", 0.1183, 0.0485, 0.1222], ["F", "4c", 0.017, 0.0639, 0.4084], ["F", "4c", 0.013, 0.9711, 0.9099], ["F", "4c", 0.0503, 0.4798, 0.8631], ["F", "4c", 0.0643, 0.5729, 0.3573], ["F", "4c", 0.0711, 0.8178, 0.7325], ["F", "4c", 0.0853, 0.2421, 0.2286], ["F", "4c", 0.1249, 0.3293, 0.0419], ["F", "4c", 0.1484, 0.7495, 0.5511], ["F", "4c", 0.1029, 0.316, 0.7078], ["F", "4c", 0.1175, 0.7443, 0.1977], ["F", "4c", 0.1586, 0.8261, 0.0251], ["F", "4c", 0.1714, 0.2332, 0.5361], ["F", "4c", 0.237, 0.9964, 0.6887], ["F", "4c", 0.2505, 0.0834, 0.1613]], "relaxed_in": "r²SCAN+U (U = 2.5 eV on Fe)", "starting_structure": "a calculated one from the Materials Project"}, "values": {"spontaneous_polarisation_μC_per_cm2": 4.7, "switching_barrier_upper_bound_meV_per_atom": 9.1, "polar_well_depth_upper_bound_meV_per_atom": 2.0, "ideal_switching_field_upper_bound_MV_per_cm": 92.9, "its_components_along_the_axes_μC_per_cm2": {"b": 4.7}, "quanta_between_branches_μC_per_cm2": {"b": 15.7}, "shifts_along_the_polarisation_Å": {"Ba1": -0.16, "Ba2": 0.27, "Ca": 0.43, "Cu": 0.0, "Fe1": -0.05, "Fe2": 0.1, "F1": 0.18, "F2": -0.32, "F3": -0.27, "F4": 0.23, "F5": 0.21, "F6": -0.21, "F7": 0.23, "F8": -0.2, "F9": 0.18, "F10": -0.19, "F11": 0.28, "F12": -0.22, "F13": -0.18, "F14": 0.28}, "reference_band_gap_eV": 0.87, "reference_energy_above_the_crystal_meV_per_atom": 2.0, "reference_structure": {"space_group": "P-1", "cell": {"a": 5.346, "b": 7.325, "c": 14.845, "alpha": 86.81, "beta": 85.47, "gamma": 70.45}, "sites": [["Ba", "2i", 0.2841, 0.3877, 0.1394], ["Ba", "2i", 0.2876, 0.3838, 0.6174], ["Ca", "1a", 0, 0, 0], ["Cu", "2i", 0.0084, 0.9893, 0.2509], ["Fe", "2i", 0.3731, 0.2249, 0.3782], ["Fe", "2i", 0.373, 0.2317, 0.8768], ["F", "2i", 0.0019, 0.126, 0.6417], ["F", "2i", 0.0337, 0.1007, 0.138], ["F", "2i", 0.0849, 0.2256, 0.8022], ["F", "2i", 0.0885, 0.3249, 0.4643], ["F", "2i", 0.1092, 0.2011, 0.2924], ["F", "2i", 0.1119, 0.2952, 0.9788], ["F", "2i", 0.2699, 0.4991, 0.8383], ["F", "2i", 0.2777, 0.4772, 0.3118], ["F", "2i", 0.3605, 0.8521, 0.7312], ["F", "2i", 0.3633, 0.7289, 0.0526], ["F", "2i", 0.3854, 0.8311, 0.2296], ["F", "2i", 0.4153, 0.9688, 0.9136], ["F", "2i", 0.4192, 0.684, 0.551], ["F", "2i", 0.4545, 0.9677, 0.4103]]}}, "ground_state": {"method": "r²SCAN+U", "program": "dft", "energy_above_hull_meV_per_atom": 46, "magnetic_order": "antiferromagnetic"}, "notes_on_the_results": {"notes": ["The path has a hump, 43% of the way from the crystal to the reference. It may be far smaller or absent on a better path, and another route could be easier. Without the hump, the barrier would be the reference's own height.", "The path has a gap at every point that was calculated.", "The remaining notes are on the crystal's structure and ground state.", "The crystal's relaxation moved far from the starting structure."]}, "run_times": {"this_property": ["r²SCAN+U relaxation (78 atoms, 24 k-points, spin-polarised, 10 steps): 3.2 min on 16 vCPUs (AMD EPYC).", "r²SCAN+U single point (78 atoms, 40 k-points, spin-polarised): 91 s on 16 vCPUs (AMD EPYC).", "r²SCAN+U single point with band energies, 2 runs (78 atoms, 40 k-points, spin-polarised): 6.1 min (bands at 110 k-points) and 8.3 min (bands at 68 k-points) on 16 vCPUs (AMD EPYC).", "r²SCAN+U single point with Berry-phase polarisation, 8 runs (78 atoms, 24 k-points, spin-polarised): 2.0 to 3.1 min each on 16 vCPUs, summing to 18 min.", "Together these used 10 vCPU-hours."]}}